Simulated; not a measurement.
{"formula": "BaIn3Ga", "space_group": "Cmcm", "property": "optical response and colour of a metal", "method": {"name": "r²SCAN", "program": "dft", "known_error": "In our tests on 21 metals, its reflectance near 633 nm missed the measured one by 4 percentage points in the median, but by 19 to 28 in copper, TiN and AuAl₂, and in an earlier test by 38 in VN."}, "notes": ["The spectrum is that of independent particles, without local fields or spin–orbit coupling. The free electrons' damping isn't calculated, but taken as 0.1 eV. The transitions between bands are smeared by 0.1 eV, and their lifetimes, which would smooth peaks and dips, are left out.", "A reflectance is a flat surface's at normal incidence, and the colour is that of its mirror reflection in daylight. They and ε are means over polarisations. The film is free-standing and has that mean ε, and the sunlight is AM1.5G. The sphere is far smaller than the wavelength, and a value for a range is a mean over photon energy.", "The lowest plasmon is taken as the first energy at which ε₁ rises through zero with an ε₂ under 2, or under 5 if that zero is sharp. The strongest peak of energy loss can lie far higher. Over 8 eV ε₁ often grazes zero, so the plasmon can be many eV wide, and another zero could have counted. Its energy hasn't been tested against measurement."], "structure": {"cell": {"a": 6.943, "b": 11.676, "c": 6.934}, "sites": [["Ba", "4c", 0, 0.2448, 0.25], ["In", "4c", 0, 0.8623, 0.25], ["In", "8e", 0.2629, 0, 0], ["Ga", "4c", 0, 0.6316, 0.25]], "relaxed_in": "r²SCAN", "starting_structure": "a guess, made by putting other elements into another crystal's structure, and relaxing or resizing it with learned potentials"}, "values": {"unscreened_plasma_energy_of_free_electrons_eV": 4.03, "least_unscreened_plasma_energy_over_polarisations_eV": 2.72, "polarisation_of_plasmon_and_onset": "along c", "lowest_plasmon_eV": 10.91, "interband_onset_eV": null, "reflectance_percent": {"450 nm": 66, "550 nm": 60, "633 nm": 57, "650 nm": 58}, "permittivity_at_633_nm": {"ε1": 0.2, "ε2": 26}, "interband_ε2": {"0.5 eV": 52, "0.75 eV": 27, "1 eV": 25, "1.25 eV": 28, "1.5 eV": 29, "2 eV": 25, "3 eV": 14, "5 eV": 4.2}, "colour_CIELAB": {"L*": 82, "a*": -2, "b*": -5, "C*": 5}, "sunlight_absorbed_by_an_opaque_piece_percent": 38, "daylight_through_a_10_nm_film_percent": 15, "width_of_hyperbolic_range_eV": 0.12, "absorption_of_a_small_sphere_in_water_um2_per_um3": {"400 to 700 nm": 12, "700 to 1350 nm": 4.9}, "mean_interband_ε2_from_800_to_2500_nm": 30}, "ground_state": {"method": "r²SCAN", "program": "dft", "energy_above_hull_meV_per_atom": 6, "magnetic_order": "none"}, "notes_on_the_results": {"notes": ["The free electrons' plasma energy is 4.03 eV (4.5 along a, 2.7 along b and 4.6 along c). The plasmon is given for light polarised along c, where the crystal conducts best. That polarisation's ε₁ first rises through zero at 1.38 eV, but with an ε₂ of 23 that is too damped to count as a plasmon. The lowest zero that is sharp, or has little loss, is the plasmon at 10.91 eV.", "For light polarised along c, the ε₂ of the transitions between bands is already over 1 at 0.3 eV, the lowest energy that is looked at, so no onset is given. A clear window, in which it stays under 1 just above the plasmon, is looked for only where the plasmon lies under 5 eV.", "At 633 nm, by axis, ε is −0.07 + 23i along a, 1.4 + 30i along b and −0.73 + 24i along c. Depending on the polarisation, it reflects 56% along a, 59% along b and 57% along c, a contrast of 3 points.", "The absorption of a small sphere of it in water has no strong, clear peak between 0.5 and 5 eV, but rises to 115 μm² per μm³ by 5 eV. The sphere's plasmon needs ε₁ near −3.5 and a small ε₂.", "From 0.76 eV to 0.88 eV the crystal is hyperbolic: ε₁ is negative for one polarisation and positive for another, and in both larger in size than ε₂. The loss matters least at 0.80 eV, where ε is −38 + 32i along a, 22 + 19i along b and −38 + 32i along c. Its lower end is set by the positive ε₁, and just beyond it ε is 19 + 19i along b. Its upper end is set by the negative ε₁, and just beyond it ε is −27 + 27i along a."]}, "run_times": {"this_property": ["r²SCAN single point with independent-particle optics (10 atoms, 240 k-points, 120-point k-mesh for the optics, 150 bands, k·p interpolation between the k-points): 1.9 min on 4 vCPUs (AMD EPYC)."]}}